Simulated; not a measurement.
{"formula": "LaMnGaO5", "space_group": "Pbam", "property": "electric field gradients and quadrupole couplings", "method": {"name": "r²SCAN+U (U = 1.7 eV on Mn)", "program": "dft", "known_error": "In our tests on 74 crystals, none a known magnet or with a U, 83 quadrupole couplings lay typically 10% from the measured ones, but small ones can be far off, and in four salts with nearly degenerate d orbitals Fe's Mössbauer splittings were mostly 1.6 to 3 times too large."}, "notes": ["The gradients are for atoms at rest. Vzz is the tensor's principal value of largest size. A coupling is the size of eQVzz/h, for the isotope's tabulated quadrupole moment Q (Stone, IAEA, INDC(NDS)-0833, 2021). A site's number counts its element's sites in the structure's order.", "The gradients are those of the magnetic state, whose order, uneven filling of the orbitals or slight distortion can give a site a gradient or an asymmetry that the structure's symmetry forbids. Where it makes a site's atoms differ, the largest is given. An NQR line leaves out the hyperfine field of that order, which would split it.", "The remaining notes are on the crystal's structure and ground state.", "In our tests on oxides, the gap in r²SCAN with a U missed measured ones by 0.5 eV on average, and was about as often too wide as too narrow.", "r²SCAN+U can choose the wrong magnetic order, or give one to a crystal that really has none."], "caution": "Some of these results are doubtful; see the notes after them.", "values": {"sites": {"La": {"Vzz_1e21_V_per_m2": 10.7, "asymmetry": 0.29, "isotope": "139La", "quadrupole_coupling_size_MHz": 53.5, "highest_NQR_line_MHz": 11.4}, "Mn": {"Vzz_1e21_V_per_m2": -2.71, "asymmetry": 0.26, "isotope": "55Mn", "quadrupole_coupling_size_MHz": 21.6, "highest_NQR_line_MHz": 6.39}, "Ga": {"Vzz_1e21_V_per_m2": 6.73, "asymmetry": 0.21, "Vzz_axis": "towards a neighbouring O", "isotope": "69Ga", "quadrupole_coupling_size_MHz": 27.8, "highest_NQR_line_MHz": 14.0}, "O1": {"Vzz_1e21_V_per_m2": 3.64, "asymmetry": 0.99, "isotope": "17O", "quadrupole_coupling_size_MHz": 2.25, "highest_NQR_line_MHz": 0.597}, "O2": {"Vzz_1e21_V_per_m2": -7.0, "asymmetry": 0.67, "isotope": "17O", "quadrupole_coupling_size_MHz": 4.34, "highest_NQR_line_MHz": 1.21}, "O3": {"Vzz_1e21_V_per_m2": -11.6, "asymmetry": 0.31, "isotope": "17O", "quadrupole_coupling_size_MHz": 7.15, "highest_NQR_line_MHz": 2.11}, "O4": {"Vzz_1e21_V_per_m2": 8.2, "asymmetry": 0.27, "isotope": "17O", "quadrupole_coupling_size_MHz": 5.08, "highest_NQR_line_MHz": 1.5}}}, "structure": {"cell": {"a": 7.64, "b": 8.685, "c": 5.731}, "sites": [["La", "4g", 0.1416, 0.3288, 0], ["Mn", "4e", 0, 0, 0.2572], ["Ga", "4h", 0.1092, 0.6426, 0.5], ["O", "4f", 0, 0.5, 0.2805], ["O", "4g", 0.1503, 0.0504, 0], ["O", "4h", 0.1551, 0.065, 0.5], ["O", "8i", 0.0955, 0.7957, 0.2545]], "relaxed_in": "r²SCAN+U (U = 1.7 eV on Mn)", "starting_structure": "a guess, made by putting other elements into another crystal's structure, and relaxing or resizing it with learned potentials"}, "ground_state": {"method": "r²SCAN+U", "program": "dft", "energy_above_hull_meV_per_atom": 0, "magnetic_order": "antiferromagnetic"}, "notes_on_the_results": {"notes": ["By Löwdin's projections, Ga's p orbital along the axis of Vzz holds 0.41 electrons, and the two across it 0.45 each on average. These counts move charge from anions to cations, so they compare only between sites with like neighbours, and to about 0.03 electron. In our tests an imbalance of under 0.2 electron followed the gradient poorly.", "Where the asymmetry is near 1, Vzz's sign and axis say little."]}, "run_times": {"this_property": ["r²SCAN+U single point with electric field gradients (64 atoms, 64 k-points, spin-polarised): 2.4 min on 16 vCPUs (AMD EPYC).", "r²SCAN+U single point (64 atoms, 64 k-points, spin-polarised): 6.1 min on 16 vCPUs (Intel Xeon).", "Together these used 2.3 vCPU-hours."]}}